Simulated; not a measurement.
{"formula": "Ca2VO4Cl", "space_group": "Pbcm", "property": "infrared spectrum", "method": {"name": "r²SCAN, from the harmonic vibrations at Γ and the Born charges", "program": "dft", "known_error": "In our tests of r²SCAN on 200 measured infrared and Raman lines of 41 crystals, half of the frequencies were within 1.6% and nine in ten within 7%, soft ones worst, but no intensity was compared with a measurement."}, "notes": ["By symmetry, the optical modes are 12Ag + 14B1g + 12B2g + 10B3g, seen in Raman spectra alone; 11B1u + 13B2u + 11B3u, seen in infrared spectra alone; and 10Au, seen in neither.", "Only a few kinds of bond are examined in naming a mode's motion, so it may also stretch others.", "The lines are at their harmonic, transverse frequencies. Stability away from Γ wasn't calculated. Intensities are areas, averaged over directions and for a mole of the formula as it's written. A relative one has the largest as 100, and is null where symmetry forbids the line. Brackets give the direction of the field that is absorbed. Only the main shares of the kinetic energy are given.", "The remaining notes are on the crystal's structure and ground state.", "In our tests on thirteen oxides of pentavalent V, the gap in r²SCAN was from 13% narrower than the measured one to 30% wider, and more often wider."], "values": {"infrared_active_lines": 35, "strongest_line_cm-1": 825, "its_intensity_km_per_mol": 1071, "total_intensity_km_per_mol": 4826, "highest_polar_longitudinal_frequency_cm-1": 938, "lines": [{"frequency_cm-1": 59, "symmetry": "B2u (∥ b)", "relative_intensity": 1, "raman_active": false, "kinetic_energy": "Cl 83%"}, {"frequency_cm-1": 62, "symmetry": "Ag", "relative_intensity": null, "raman_active": true, "kinetic_energy": "Cl 95%"}, {"frequency_cm-1": 78, "symmetry": "Au", "relative_intensity": null, "raman_active": false, "kinetic_energy": "O 36%, V 34%, Ca 29%", "motion": "shifts VO₄ groups"}, {"frequency_cm-1": 85, "symmetry": "B1u (∥ c)", "relative_intensity": 0, "raman_active": false, "kinetic_energy": "Ca 39%, O 32%, V 30%", "motion": "shifts VO₄ groups"}, {"frequency_cm-1": 90, "symmetry": "B2g", "relative_intensity": null, "raman_active": true, "kinetic_energy": "Ca 44%, Cl 30%, O 19%"}, {"frequency_cm-1": 101, "symmetry": "B1g", "relative_intensity": null, "raman_active": true, "kinetic_energy": "Ca 61%, Cl 28%"}, {"frequency_cm-1": 109, "symmetry": "Ag", "relative_intensity": null, "raman_active": true, "kinetic_energy": "Ca 37%, O 36%, Cl 17%"}, {"frequency_cm-1": 116, "symmetry": "B1g", "relative_intensity": null, "raman_active": true, "kinetic_energy": "Ca 44%, Cl 29%, O 19%"}, {"frequency_cm-1": 117, "symmetry": "B1u (∥ c)", "relative_intensity": 1, "raman_active": false, "kinetic_energy": "O 38%, Ca 30%, Cl 25%"}, {"frequency_cm-1": 121, "symmetry": "B2g", "relative_intensity": null, "raman_active": true, "kinetic_energy": "Ca 45%, O 37%, V 18%"}, {"frequency_cm-1": 124, "symmetry": "B3g", "relative_intensity": null, "raman_active": true, "kinetic_energy": "O 43%, V 29%, Ca 25%"}, {"frequency_cm-1": 128, "symmetry": "B1g", "relative_intensity": null, "raman_active": true, "kinetic_energy": "Cl 52%, Ca 26%"}, {"frequency_cm-1": 131, "symmetry": "B3u (∥ a)", "relative_intensity": 3, "raman_active": false, "kinetic_energy": "Cl 73%, Ca 21%"}, {"frequency_cm-1": 135, "symmetry": "B2u (∥ b)", "relative_intensity": 0, "raman_active": false, "kinetic_energy": "Ca 80%"}, {"frequency_cm-1": 143, "symmetry": "B2u (∥ b)", "relative_intensity": 0, "raman_active": false, "kinetic_energy": "Ca 43%, O 28%, V 18%"}, {"frequency_cm-1": 144, "symmetry": "B2g", "relative_intensity": null, "raman_active": true, "kinetic_energy": "O 41%, V 38%, Ca 21%", "motion": "shifts VO₄ groups"}, {"frequency_cm-1": 145, "symmetry": "Au", "relative_intensity": null, "raman_active": false, "kinetic_energy": "O 52%, Ca 32%"}, {"frequency_cm-1": 150, "symmetry": "B3u (∥ a)", "relative_intensity": 0, "raman_active": false, "kinetic_energy": "Ca 50%, Cl 29%"}, {"frequency_cm-1": 150, "symmetry": "Ag", "relative_intensity": null, "raman_active": true, "kinetic_energy": "Ca 67%, Cl 24%"}, {"frequency_cm-1": 155, "symmetry": "B1g", "relative_intensity": null, "raman_active": true, "kinetic_energy": "Ca 45%, O 28%"}, {"frequency_cm-1": 156, "symmetry": "B2g", "relative_intensity": null, "raman_active": true, "kinetic_energy": "O 57%, Ca 34%", "motion": "turns VO₄ groups"}, {"frequency_cm-1": 158, "symmetry": "B1u (∥ c)", "relative_intensity": 15, "raman_active": false, "kinetic_energy": "Ca 59%, O 17%"}, {"frequency_cm-1": 160, "symmetry": "B2u (∥ b)", "relative_intensity": 0, "raman_active": false, "kinetic_energy": "Ca 52%, Cl 32%"}, {"frequency_cm-1": 160, "symmetry": "Ag", "relative_intensity": null, "raman_active": true, "kinetic_energy": "Ca 57%, V 16%, Cl 16%"}, {"frequency_cm-1": 166, "symmetry": "Au", "relative_intensity": null, "raman_active": false, "kinetic_energy": "Cl 82%"}, {"frequency_cm-1": 166, "symmetry": "B3g", "relative_intensity": null, "raman_active": true, "kinetic_energy": "Cl 79%, Ca 18%"}, {"frequency_cm-1": 166, "symmetry": "B1g", "relative_intensity": null, "raman_active": true, "kinetic_energy": "Ca 49%, O 38%"}, {"frequency_cm-1": 167, "symmetry": "B3u (∥ a)", "relative_intensity": 2, "raman_active": false, "kinetic_energy": "O 64%, Ca 22%", "motion": "turns VO₄ groups"}, {"frequency_cm-1": 175, "symmetry": "B2u (∥ b)", "relative_intensity": 1, "raman_active": false, "kinetic_energy": "Cl 43%, Ca 37%, O 17%"}, {"frequency_cm-1": 183, "symmetry": "B2g", "relative_intensity": null, "raman_active": true, "kinetic_energy": "Cl 41%, O 33%"}, {"frequency_cm-1": 185, "symmetry": "B1g", "relative_intensity": null, "raman_active": true, "kinetic_energy": "O 43%, V 30%, Ca 21%"}, {"frequency_cm-1": 186, "symmetry": "B2g", "relative_intensity": null, "raman_active": true, "kinetic_energy": "O 39%, Ca 32%, Cl 19%"}, {"frequency_cm-1": 189, "symmetry": "Ag", "relative_intensity": null, "raman_active": true, "kinetic_energy": "Ca 47%, Cl 47%"}, {"frequency_cm-1": 194, "symmetry": "B1u (∥ c)", "relative_intensity": 25, "raman_active": false, "kinetic_energy": "O 43%, Ca 42%"}, {"frequency_cm-1": 208, "symmetry": "B1u (∥ c)", "relative_intensity": 3, "raman_active": false, "kinetic_energy": "O 43%, Cl 32%"}, {"frequency_cm-1": 208, "symmetry": "B1g", "relative_intensity": null, "raman_active": true, "kinetic_energy": "Cl 46%, Ca 27%, O 25%"}, {"frequency_cm-1": 209, "symmetry": "Au", "relative_intensity": null, "raman_active": false, "kinetic_energy": "Ca 61%, O 38%"}, {"frequency_cm-1": 212, "symmetry": "B2u (∥ b)", "relative_intensity": 7, "raman_active": false, "kinetic_energy": "O 49%, V 26%, Ca 24%"}, {"frequency_cm-1": 213, "symmetry": "B3g", "relative_intensity": null, "raman_active": true, "kinetic_energy": "O 58%, Ca 38%", "motion": "turns VO₄ groups"}, {"frequency_cm-1": 214, "symmetry": "B3u (∥ a)", "relative_intensity": 14, "raman_active": false, "kinetic_energy": "Cl 61%, O 27%"}, {"frequency_cm-1": 215, "symmetry": "B1g", "relative_intensity": null, "raman_active": true, "kinetic_energy": "O 50%, Cl 21%, Ca 19%"}, {"frequency_cm-1": 217, "symmetry": "B2g", "relative_intensity": null, "raman_active": true, "kinetic_energy": "Ca 53%, O 42%"}, {"frequency_cm-1": 227, "symmetry": "Ag", "relative_intensity": null, "raman_active": true, "kinetic_energy": "Ca 60%, O 36%"}, {"frequency_cm-1": 232, "symmetry": "B3u (∥ a)", "relative_intensity": 17, "raman_active": false, "kinetic_energy": "Ca 77%, O 20%"}, {"frequency_cm-1": 233, "symmetry": "B2u (∥ b)", "relative_intensity": 14, "raman_active": false, "kinetic_energy": "Ca 59%, O 25%, V 16%"}, {"frequency_cm-1": 236, "symmetry": "Au", "relative_intensity": null, "raman_active": false, "kinetic_energy": "Ca 64%, O 32%"}, {"frequency_cm-1": 242, "symmetry": "B3g", "relative_intensity": null, "raman_active": true, "kinetic_energy": "O 58%, Ca 28%"}, {"frequency_cm-1": 246, "symmetry": "B3u (∥ a)", "relative_intensity": 24, "raman_active": false, "kinetic_energy": "Ca 75%, O 17%"}, {"frequency_cm-1": 248, "symmetry": "B1u (∥ c)", "relative_intensity": 7, "raman_active": false, "kinetic_energy": "Ca 51%, O 39%"}, {"frequency_cm-1": 250, "symmetry": "B3g", "relative_intensity": null, "raman_active": true, "kinetic_energy": "Ca 74%"}, {"frequency_cm-1": 254, "symmetry": "Ag", "relative_intensity": null, "raman_active": true, "kinetic_energy": "O 67%, Ca 23%"}, {"frequency_cm-1": 255, "symmetry": "B2u (∥ b)", "relative_intensity": 12, "raman_active": false, "kinetic_energy": "O 53%, Ca 35%"}, {"frequency_cm-1": 257, "symmetry": "B1g", "relative_intensity": null, "raman_active": true, "kinetic_energy": "Ca 61%, O 30%"}, {"frequency_cm-1": 269, "symmetry": "B1u (∥ c)", "relative_intensity": 4, "raman_active": false, "kinetic_energy": "O 74%, Ca 22%", "motion": "turns VO₄ groups"}, {"frequency_cm-1": 276, "symmetry": "B2u (∥ b)", "relative_intensity": 1, "raman_active": false, "kinetic_energy": "O 76%", "motion": "turns VO₄ groups"}, {"frequency_cm-1": 279, "symmetry": "B2g", "relative_intensity": null, "raman_active": true, "kinetic_energy": "Ca 53%, O 32%, V 15%"}, {"frequency_cm-1": 281, "symmetry": "B1g", "relative_intensity": null, "raman_active": true, "kinetic_energy": "Ca 43%, O 42%"}, {"frequency_cm-1": 316, "symmetry": "B1u (∥ c)", "relative_intensity": 0, "raman_active": false, "kinetic_energy": "O 84%", "motion": "bends VO₄ groups"}, {"frequency_cm-1": 325, "symmetry": "B3g", "relative_intensity": null, "raman_active": true, "kinetic_energy": "O 88%", "motion": "bends VO₄ groups"}, {"frequency_cm-1": 328, "symmetry": "Ag", "relative_intensity": null, "raman_active": true, "kinetic_energy": "O 92%", "motion": "bends VO₄ groups"}, {"frequency_cm-1": 337, "symmetry": "B2u (∥ b)", "relative_intensity": 13, "raman_active": false, "kinetic_energy": "O 81%", "motion": "bends VO₄ groups"}, {"frequency_cm-1": 346, "symmetry": "Au", "relative_intensity": null, "raman_active": false, "kinetic_energy": "O 99%", "motion": "bends VO₄ groups"}, {"frequency_cm-1": 349, "symmetry": "B2g", "relative_intensity": null, "raman_active": true, "kinetic_energy": "O 86%", "motion": "bends VO₄ groups"}, {"frequency_cm-1": 358, "symmetry": "B1g", "relative_intensity": null, "raman_active": true, "kinetic_energy": "O 81%", "motion": "bends VO₄ groups"}, {"frequency_cm-1": 365, "symmetry": "B3u (∥ a)", "relative_intensity": 0, "raman_active": false, "kinetic_energy": "O 97%", "motion": "bends VO₄ groups"}, {"frequency_cm-1": 366, "symmetry": "B3g", "relative_intensity": null, "raman_active": true, "kinetic_energy": "O 97%", "motion": "bends VO₄ groups"}, {"frequency_cm-1": 376, "symmetry": "Ag", "relative_intensity": null, "raman_active": true, "kinetic_energy": "O 100%", "motion": "bends VO₄ groups"}, {"frequency_cm-1": 380, "symmetry": "Au", "relative_intensity": null, "raman_active": false, "kinetic_energy": "O 84%", "motion": "bends VO₄ groups"}, {"frequency_cm-1": 406, "symmetry": "B2u (∥ b)", "relative_intensity": 0, "raman_active": false, "kinetic_energy": "O 78%, V 19%", "motion": "bends VO₄ groups"}, {"frequency_cm-1": 407, "symmetry": "B1u (∥ c)", "relative_intensity": 0, "raman_active": false, "kinetic_energy": "O 72%, V 23%", "motion": "bends VO₄ groups"}, {"frequency_cm-1": 419, "symmetry": "B3u (∥ a)", "relative_intensity": 1, "raman_active": false, "kinetic_energy": "O 82%", "motion": "bends VO₄ groups"}, {"frequency_cm-1": 422, "symmetry": "Au", "relative_intensity": null, "raman_active": false, "kinetic_energy": "O 83%", "motion": "bends VO₄ groups"}, {"frequency_cm-1": 433, "symmetry": "B2g", "relative_intensity": null, "raman_active": true, "kinetic_energy": "O 81%, V 17%", "motion": "bends VO₄ groups"}, {"frequency_cm-1": 434, "symmetry": "B3u (∥ a)", "relative_intensity": 2, "raman_active": false, "kinetic_energy": "O 84%", "motion": "bends VO₄ groups"}, {"frequency_cm-1": 445, "symmetry": "B3g", "relative_intensity": null, "raman_active": true, "kinetic_energy": "O 76%, V 17%", "motion": "bends VO₄ groups"}, {"frequency_cm-1": 449, "symmetry": "Ag", "relative_intensity": null, "raman_active": true, "kinetic_energy": "O 79%, V 19%", "motion": "bends VO₄ groups"}, {"frequency_cm-1": 450, "symmetry": "B1g", "relative_intensity": null, "raman_active": true, "kinetic_energy": "O 84%", "motion": "bends VO₄ groups"}, {"frequency_cm-1": 806, "symmetry": "B2g", "relative_intensity": null, "raman_active": true, "kinetic_energy": "O 65%, V 35%", "motion": "stretches V–O antisymmetrically"}, {"frequency_cm-1": 807, "symmetry": "B1u (∥ c)", "relative_intensity": 54, "raman_active": false, "kinetic_energy": "O 67%, V 33%", "motion": "stretches V–O antisymmetrically"}, {"frequency_cm-1": 825, "symmetry": "B2u (∥ b)", "relative_intensity": 100, "raman_active": false, "kinetic_energy": "O 69%, V 31%", "motion": "stretches V–O antisymmetrically"}, {"frequency_cm-1": 830, "symmetry": "B3g", "relative_intensity": null, "raman_active": true, "kinetic_energy": "O 71%, V 29%", "motion": "stretches V–O antisymmetrically"}, {"frequency_cm-1": 833, "symmetry": "B1u (∥ c)", "relative_intensity": 41, "raman_active": false, "kinetic_energy": "O 65%, V 35%", "motion": "stretches V–O antisymmetrically"}, {"frequency_cm-1": 836, "symmetry": "Au", "relative_intensity": null, "raman_active": false, "kinetic_energy": "O 71%, V 28%", "motion": "stretches V–O antisymmetrically"}, {"frequency_cm-1": 852, "symmetry": "B1g", "relative_intensity": null, "raman_active": true, "kinetic_energy": "O 67%, V 32%", "motion": "stretches V–O antisymmetrically"}, {"frequency_cm-1": 858, "symmetry": "Ag", "relative_intensity": null, "raman_active": true, "kinetic_energy": "O 76%, V 23%", "motion": "stretches V–O antisymmetrically"}, {"frequency_cm-1": 863, "symmetry": "B3u (∥ a)", "relative_intensity": 51, "raman_active": false, "kinetic_energy": "O 79%, V 20%", "motion": "stretches V–O"}, {"frequency_cm-1": 877, "symmetry": "Au", "relative_intensity": null, "raman_active": false, "kinetic_energy": "O 93%", "motion": "stretches V–O"}, {"frequency_cm-1": 877, "symmetry": "B2g", "relative_intensity": null, "raman_active": true, "kinetic_energy": "O 68%, V 31%", "motion": "stretches V–O antisymmetrically"}, {"frequency_cm-1": 879, "symmetry": "B1g", "relative_intensity": null, "raman_active": true, "kinetic_energy": "O 69%, V 30%", "motion": "stretches V–O antisymmetrically"}, {"frequency_cm-1": 883, "symmetry": "B3u (∥ a)", "relative_intensity": 32, "raman_active": false, "kinetic_energy": "O 87%", "motion": "stretches V–O"}, {"frequency_cm-1": 883, "symmetry": "B3g", "relative_intensity": null, "raman_active": true, "kinetic_energy": "O 95%", "motion": "stretches V–O"}, {"frequency_cm-1": 886, "symmetry": "Ag", "relative_intensity": null, "raman_active": true, "kinetic_energy": "O 91%", "motion": "stretches V–O"}, {"frequency_cm-1": 916, "symmetry": "B2u (∥ b)", "relative_intensity": 1, "raman_active": false, "kinetic_energy": "O 68%, V 31%", "motion": "stretches V–O antisymmetrically"}]}, "structure": {"cell": {"a": 6.291, "b": 7.13, "c": 11.036}, "sites": [["Ca", "4c", 0.1207, 0.25, 0], ["Ca", "4d", 0.3603, 0.528, 0.25], ["V", "4c", 0.6258, 0.25, 0], ["O", "8e", 0.2107, 0.5651, 0.0286], ["O", "8e", 0.464, 0.231, 0.624], ["Cl", "4d", 0.0146, 0.808, 0.25]], "relaxed_in": "r²SCAN", "starting_structure": "a measured one from the Crystallography Open Database"}, "ground_state": {"method": "r²SCAN", "program": "dft", "energy_above_hull_meV_per_atom": 0, "magnetic_order": "none"}, "notes_on_the_results": {"notes": ["The Born charges, as means over directions and each element's atoms, are 2.57 for Ca, 3.37 for V, −1.82 for O and −1.22 for Cl. A line's dipole needn't follow from the mean Born charges, since their principal values run from 1.82 to 3.05 for Ca, from −3.15 to −1.04 for O and from −1.50 to −0.78 for Cl."]}, "run_times": {"this_property": ["r²SCAN DFPT Γ-point phonons, permittivity and Born charges with their ground state (32 atoms, 24 k-points, further k-points of its own for the field's response): 2.1 min on 16 vCPUs (Intel Xeon)."]}}